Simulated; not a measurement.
{"reaction": "PtMe2(tmeda) → PtMe(tmeda) + Me", "what": "Loss of Me from dimethyl(tetramethylethylenediamine)platinum as a radical, in the gas", "ligands": {"Me": "methyl", "tmeda": "tetramethylethylenediamine"}, "about": "Each species is calculated as one uncharged molecule in vacuum, in its lowest form found, whatever its form in a real solid, liquid or vapour. Molecules are chosen to fill series, and some have never been made.", "series": ["Loss of Me from MMe2(tmeda) as a radical, in the gas"], "method": {"program": "The DFT code, in Gaussian basis sets, with all electrons and scalar relativity (X2C).", "structures": "Shapes, conformers and spins were searched with the learned potential OrbMol-v2. The lowest few of each spin were then relaxed in PBE0-D3(BJ), which also gave the harmonic vibrations. That used x2c-TZVPPall on C and H, and the energies' basis on other atoms.", "energies": "Single points on those structures, each with a search for lower electronic states, in x2c-TZVPPall (quadruple zeta from K on) with added diffuse functions, and with no counterpoise correction. Open shells are unrestricted, and so is a singlet where that lowers it. Each species has the spin that is lowest in ωB97M-V, which is the main method. ωB97M(2) is a double hybrid. Its second-order term can fail badly for a partly filled d shell, above all in the first row.", "CCSD(T)": "On restricted Hartree–Fock orbitals, in x2c-TZVPPall, plus MP2's change on going to x2c-QZVPPall with added diffuse functions. Hf to Hg instead have cc-pwCVTZ-PP and cc-pwCVQZ-PP, with core potentials. The valence is correlated, with any shells just under it, and the rest is frozen. It isn't extrapolated to a complete basis.", "thermal_terms": "An ideal gas at 1 bar, of rigid rotors with PBE0-D3(BJ)'s unscaled harmonic vibrations. The entropy of modes under about 100 cm⁻¹ is damped by Grimme's formula. Only one conformer counts, so entropies and free energies of floppy molecules are rough. All the methods share these terms, and the spin–orbit shift.", "charges_and_bond_orders": "Intrinsic charges and spin populations come from the DFT code's own form of intrinsic atomic orbitals, and bond orders are Wiberg–Mayer indices in similar orbitals.", "spin_orbit_coupling": "Its shift is that of self-consistent two-component PBE0, in a triple-zeta basis with spin–orbit core potentials on heavy atoms. A light degenerate radical has its first-order lowering instead, and a free F, Cl or Br atom has its hydride's shift plus that lowering (an atom's from the DFT code's built-in PBE atom)."}, "check_against_measurements": "This reaction counts as unchecked, as the check had too few cases like it. On 30 measured transition metals' bond enthalpies (nearly all to F, Cl or methyl, and none of them to Zr or Hf), ωB97M-V is off by a mean of 18 kJ/mol (4.8%), and passes the marks that were set beforehand.", "check_of_the_search": "Of 139 random reactions that were searched again, with 2.5 times the effort and other random starts, 0 of 263 species and 2 of 32 saddles came out over 4 kJ/mol lower. The largest fall in a barrier was 41 kJ/mol (13%). The reaction enthalpies moved by a mean of 0.1 kJ/mol (0.04%). That leaves out 1 whose repeat hadn't ended.", "products_less_reactants": {"enthalpy_at_298_K_kJ_per_mol": {"ωB97M-V": 310.4, "PBE0-D3(BJ)": 305.0, "r²SCAN-D4": 293.1, "ωB97M(2)": 323.9, "CCSD(T)": 317.2}, "agreement": "The 5 values agree on its sign. They span 31 kJ/mol, or 10% of ωB97M-V's.", "its_parts_kJ_per_mol": {"ωB97M-V electronic energy": 329.2, "spin–orbit shift": -3.4, "PBE0-D3(BJ) zero-point energy": -21.5, "heating to 298 K": 6.1}, "PBE0-D3(BJ)_entropy_at_298_K_J_per_mol_K": 180, "ωB97M-V_Gibbs_energy_at_1_bar_kJ_per_mol": {"298 K": 257, "500 K": 220, "700 K": 183}, "D3(BJ)_dispersion's_part_of_PBE0's_value_kJ_per_mol": 14.0}, "the_broken_bond_in_PBE0-D3(BJ)": {"ligand": "Me", "distances_Å": {"Pt–C": 2.019}, "bond_order": 0.76, "relaxed_force_constant_N_per_m": 268, "ligand's_intrinsic_charge_e": -0.35, "ligand's_Bader_charge_e": -0.27, "electronic_energy_to_part_the_unrelaxed_fragments_kJ_per_mol": 369, "their_relaxation_afterwards_kJ_per_mol": {"the rest": -4, "the ligand": -40}}, "ceilings_on_the_rate": {"method": "A rough ceiling, as no path was searched: the equilibrium constant, times the rate at which the two products would rejoin if every collision of hard spheres 5 Å across did so, and at most kT/h. A barrier to rejoining, a change of spin or the need to line up makes the real rate lower, perhaps by powers of ten. It's the forward rate alone, in the high-pressure limit, so a small molecule at a reactor's pressure can be far slower, and a surface far faster. The rates aren't checked against measurements, and an error of 10 kJ/mol changes one 8-fold at 300 °C. The methods share their entropies, whose error can be tenfold too, and isn't in the spread.", "200 °C": {"log10_of_the_rate_per_s": {"ωB97M-V": -14.8, "PBE0-D3(BJ)": -14.2, "r²SCAN-D4": -12.9, "ωB97M(2)": -16.3, "CCSD(T)": -15.6}, "spread_across_methods_in_powers_of_ten": 3.4, "in_ωB97M-V": {"set_by": "the products' parting", "ΔH_kJ_per_mol": 311, "log10_of_the_prefactor_of_exp(−ΔH/RT)_per_s": 19.5}}, "300 °C": {"log10_of_the_rate_per_s": {"ωB97M-V": -8.9, "PBE0-D3(BJ)": -8.4, "r²SCAN-D4": -7.3, "ωB97M(2)": -10.1, "CCSD(T)": -9.5}, "spread_across_methods_in_powers_of_ten": 2.8, "in_ωB97M-V": {"set_by": "the products' parting", "ΔH_kJ_per_mol": 311, "log10_of_the_prefactor_of_exp(−ΔH/RT)_per_s": 19.4}}, "400 °C": {"log10_of_the_rate_per_s": {"ωB97M-V": -4.7, "PBE0-D3(BJ)": -4.3, "r²SCAN-D4": -3.3, "ωB97M(2)": -5.7, "CCSD(T)": -5.2}, "spread_across_methods_in_powers_of_ten": 2.4, "in_ωB97M-V": {"set_by": "the products' parting", "ΔH_kJ_per_mol": 310, "log10_of_the_prefactor_of_exp(−ΔH/RT)_per_s": 19.4}}}, "species": [{"species": "PtMe2(tmeda)", "name": "dimethyl(tetramethylethylenediamine)platinum", "formula": "C8H22N2Pt", "spin": "singlet", "spins_tried": ["singlet", "triplet"], "starts_relaxed": {"by the learned potential": 46, "by DFT, until clearly higher": 2}, "in_PBE0-D3(BJ)": {"bonds_to_the_centre": [{"ligand": "Me", "count": 2, "distances_Å": {"Pt–C": 2.019}, "bond_order": 0.76, "relaxed_force_constant_N_per_m": 268, "ligand's_intrinsic_charge_e": -0.35}, {"ligand": "tmeda", "count": 1, "binds": "by 2 of its 2 possible donor atoms", "distances_Å": {"Pt–N": [2.204, 2.204]}, "sum_of_those_bonds'_orders": 0.45, "ligand's_intrinsic_charge_e": 0.31}], "angles_degrees": {"C–Pt–C": [88], "C–Pt–N": [94, 177], "N–Pt–N": [83]}, "centre's_charge_e": {"intrinsic": 0.4, "Bader": 0.29}, "dipole_moment_D": 6.71, "highest_filled_level_eV": -5.24, "orbital_gap_eV": 4.8, "zero_point_energy_kJ_per_mol": 787.2, "entropy_at_298_K_J_per_mol_K": 505, "strongest_harmonic_infrared_bands_[cm⁻¹,km/mol]": [[2976, 218], [2995, 166], [3002, 119], [3013, 160], [3078, 95]], "atoms_Å": "Pt 0.000 0.000 0.000; C -0.515 -0.007 1.952; H -0.535 -1.012 2.383; H -1.519 0.418 2.082; H 0.173 0.590 2.568; C -0.798 -1.849 -0.149; H -1.602 -2.025 0.571; H -0.030 -2.613 0.034; H -1.217 -2.041 -1.147; C 0.041 2.983 0.747; N 0.896 2.013 0.064; C 2.192 1.960 0.739; C 1.049 2.397 -1.345; C 1.525 1.238 -2.189; N 0.598 0.101 -2.119; C -0.577 0.327 -2.960; C 1.278 -1.114 -2.565; H -0.938 2.997 0.271; H 0.482 3.989 0.714; H -0.086 2.681 1.784; H 2.042 1.630 1.764; H 2.674 2.948 0.739; H 2.843 1.239 0.250; H 0.075 2.739 -1.698; H 1.745 3.241 -1.446; H 2.495 0.891 -1.831; H 1.661 1.567 -3.229; H -1.257 -0.514 -2.848; H -0.290 0.426 -4.017; H -1.102 1.224 -2.641; H 0.593 -1.955 -2.489; H 2.131 -1.307 -1.917; H 1.618 -1.016 -3.606"}}, {"species": "PtMe(tmeda)", "name": "methyl(tetramethylethylenediamine)platinum", "formula": "C7H19N2Pt", "spin": "doublet", "⟨S²⟩_in_ωB97M-V": 0.754, "starts_relaxed": {"by the learned potential": 40, "by DFT, until clearly higher": 1}, "in_PBE0-D3(BJ)": {"bonds_to_the_centre": [{"ligand": "Me", "count": 1, "distances_Å": {"Pt–C": 2.021}, "bond_order": 0.8, "relaxed_force_constant_N_per_m": 259, "ligand's_intrinsic_charge_e": -0.41}, {"ligand": "tmeda", "count": 1, "binds": "by 2 of its 2 possible donor atoms", "distances_Å": {"Pt–N": [2.201, 2.274]}, "sum_of_those_bonds'_orders": 0.54, "ligand's_intrinsic_charge_e": 0.29}], "angles_degrees": {"C–Pt–N": [100, 178], "N–Pt–N": [81]}, "centre's_charge_e": {"intrinsic": 0.12, "Bader": 0.06}, "centre's_intrinsic_spin_population": 0.78, "dipole_moment_D": 6.33, "highest_filled_level_eV": -4.23, "orbital_gap_eV": 3.44, "zero_point_energy_kJ_per_mol": 687.5, "entropy_at_298_K_J_per_mol_K": 491, "strongest_harmonic_infrared_bands_[cm⁻¹,km/mol]": [[1489, 44], [2975, 150], [2985, 210], [2992, 95], [3005, 156]], "atoms_Å": "Pt 0.000 0.000 0.000; C 0.806 -1.803 0.427; H 0.098 -2.620 0.230; H 1.090 -1.878 1.484; H 1.714 -2.011 -0.156; C -0.324 3.003 0.456; N -0.893 1.970 -0.409; C -2.340 1.918 -0.200; C -0.577 2.273 -1.811; C -0.759 1.064 -2.701; N 0.087 -0.048 -2.272; C 1.473 0.128 -2.684; C -0.422 -1.319 -2.768; H -0.553 2.763 1.493; H -0.736 3.994 0.214; H 0.758 3.016 0.338; H -2.537 1.668 0.840; H -2.806 2.886 -0.438; H -2.784 1.140 -0.817; H -1.199 3.101 -2.179; H 0.460 2.607 -1.847; H -1.795 0.725 -2.661; H -0.550 1.340 -3.745; H 1.872 1.057 -2.282; H 1.560 0.136 -3.781; H 2.067 -0.689 -2.279; H -0.420 -1.350 -3.868; H -1.436 -1.470 -2.401; H 0.201 -2.124 -2.384"}}, {"species": "Me", "name": "methyl radical", "formula": "CH3", "smiles": "[CH3]", "spin": "doublet", "⟨S²⟩_in_ωB97M-V": 0.753}], "run_times": ["search over shapes, conformers and spins, with the learned potential OrbMol-v2, 3 runs (4 to 33 atoms): 14 to 424 s each on 4 vCPUs (AMD EPYC, Intel Xeon).", "PBE0-D3(BJ) relaxations and vibrations, in the DFT code, 2 runs (29 to 33 atoms): 752 to 1,156 s each on 16 vCPUs (AMD EPYC, Intel Xeon).", "single points in four functionals, with PBE0's charges and bond orders, in the DFT code, 2 runs (29 to 33 atoms): 379 to 446 s each on 16 vCPUs (AMD EPYC).", "PBE0-D3(BJ) relaxations and vibrations, in the DFT code (4 atoms): 14 s on 4 vCPUs (Intel Xeon).", "single points in four functionals, with PBE0's charges and bond orders, in the DFT code (4 atoms): 15 s on 4 vCPUs (AMD EPYC).", "PBE0 single points without and with spin–orbit coupling, in the DFT code (33 atoms): 44 s on 16 vCPUs (AMD EPYC).", "CCSD(T) in a triple-zeta basis, and MP2 in a quadruple-zeta one, in the DFT code, 2 runs (29 to 33 atoms): 89 to 207 s each on one H200.", "PBE0 single points without and with spin–orbit coupling, in the DFT code (29 atoms): 227 s on 8 vCPUs (AMD EPYC).", "PBE0 single points without and with spin–orbit coupling, in the DFT code (4 atoms): 3 s on 4 vCPUs (AMD EPYC).", "CCSD(T) in a triple-zeta basis, and MP2 in a quadruple-zeta one, in the DFT code (4 atoms): 4 s on 4 vCPUs (AMD EPYC).", "PBE0-D3(BJ) single points of the two unrelaxed fragments, in the DFT code (29 atoms): 57 s on 8 vCPUs (AMD EPYC)."]}